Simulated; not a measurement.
{"formula": "BaLa3", "space_group": "P4/mmm", "property": "plasma frequency and Fermi velocity", "method": {"name": "r²SCAN", "program": "The DFT code and BoltzTraP2 26.3.1", "known_error": "In our tests on 28 metals, its plasma frequencies missed the measured ones by 13% in the median and were mostly too high, most of all in the magnets Fe and FeSn, at 1.7 and 2.6 times the measured."}, "notes": ["BoltzTraP2 interpolated the bands from 126 irreducible k-points. The sums over the Fermi surface are at 300 K, without spin–orbit coupling. The plasma frequency is Drude's, unscreened. All electrons are taken to have one mean free path λ, which isn't calculated. Correlations that make electrons heavier are left out.", "These are the figures of the magnetic order that is given, and can change much with that order."], "caution": "The crystal's structure or ground state is in some doubt; see the notes after the results.", "structure": {"cell": {"a": 3.831, "c": 11.947}, "sites": [["Ba", "1a", 0, 0, 0], ["La", "1b", 0, 0, 0.5], ["La", "2h", 0.5, 0.5, 0.2887]], "relaxed_in": "r²SCAN", "starting_structure": "a calculated one from the Alexandria database"}, "values": {"plasma_frequency_eV": 2.41, "rms_fermi_velocity_1e5_m_per_s": 3.16, "resistivity_times_mean_free_path_1e-16_ohm_m2": 29.0, "lowest_plasma_frequency_eV": 1.91, "highest_plasma_frequency_eV": 2.62, "resistivity_times_mean_free_path_along_best_axis_1e-16_ohm_m2": 25.6, "resistivity_times_mean_free_path_along_worst_axis_1e-16_ohm_m2": 39.5}, "ground_state": {"method": "r²SCAN", "program": "dft", "energy_above_hull_meV_per_atom": 64, "magnetic_order": "antiferromagnetic"}, "notes_on_the_results": {"notes": ["The plasma frequency is 2.62 eV in the ab plane and 1.91 along c, with a root mean square of 2.41. On their own k-mesh, these sums have 0.97 states per eV and atom at the Fermi level.", "The resistivity times λ is 25.6 × 10⁻¹⁶ Ω m² in the ab plane and 39.5 along c, with a harmonic mean of 29.0.", "The remaining notes are on the crystal's structure and ground state.", "DFT often gives a metal weak moments that the real one lacks, so this one's may not be real."]}, "run_times": {"this_property": ["r²SCAN single point with band energies, 3 runs (4 atoms, 1,152 k-points, spin-polarised): from 32 s (bands at 56 k-points) to 79 s (bands at 126 k-points) on 16 vCPUs (Intel Xeon), summing to 2.8 min.", "BoltzTraP2, band interpolation and Boltzmann transport, 2 runs (4 atoms, 14 bands): 4 s (56 irreducible k-points) and 4 s (126 irreducible k-points) on 4 vCPUs (Intel Xeon).", "Together these used 45 vCPU-minutes."]}}